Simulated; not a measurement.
{"material": "amorphous SiO₂/largely crystalline HfO₂ with an oxide layer of 75% Nb and 25% Li", "family": "dipole layers between amorphous silica and largely crystalline hafnia", "design": {"dopant": "Li", "codopant": "Nb", "share": 75}, "added_cations_1e14_per_cm2": {"Li": 1.81, "Nb": 5.44}, "method": "Learned potentials made this structure. NEP89 quenched the two films, and PET-MAD relaxed them, and then, with every mass set to 25 u, melted the middle of the stack at 5000 K, held it at 3200 K for 4.5 ps, cooled it to 1400 K in 9 ps and then to 100 K, and relaxed it. r²SCAN at 500 eV (PAW, Γ point, dipole correction) then relaxed it for up to 12 steps, towards 0.12 eV/Å. Atoms tagged 0 stayed where the potentials put them, and those tagged 2 moved as one body. The undoped stacks' and crystalline oxides' values were calculated beforehand in the DFT code, with the same PAW files. A threshold shift is the vacuum step of a blank, which is the same stack with a layer of HfO₂, less this stack's.", "check_against_measurements": "This method missed its check: for six elements, differences between mean shifts were 0.32 V off, where 0.25 was allowed and predicting no change gives 0.44. That supports a large change's direction, and not its size. The other quantities are unchecked. No measured shift was compared for Li. No measured shift was compared for Nb.", "limits": "There is no silicon channel, gate metal or fixed charge, and the layer was put at the interface by hand. The potentials have no explicit long-range electrostatics. PET-MAD's energies favour large dipoles more than r²SCAN's do, so it probably exaggerates differences between layers. The slab's free faces can set its gap. The melt's height is fixed by an assumed volume for each oxide, which the added thickness mostly repeats.", "note": "This is one small glass. Its step scatters from glass to glass by 0.6 to 1.2 V, depending on the layer, so only the mean of many is a prediction. A state's shares are as the DFT code divides it among the atoms, and another division would give other shares.", "zero_of_the_shifts": "The blank only adds HfO₂ to HfO₂, which should shift nothing, yet its vacuum step lies 0.26 ± 0.05 V from that of the stack with no layer, for an unknown cause. So the zero of these shifts is unsure by about that much, and those from the blank were mostly more negative than the measured ones.", "threshold_shift_of_all_cells_V": {"mean": -0.38, "standard_error": 0.066, "cells": 128, "mean_from_the_stack_with_no_layer": -0.116}, "r2SCAN": {"vacuum_step_hafnia_less_silica_eV": -0.419, "slab_gap_eV": 2.926, "highest_filled_state_shares": {"O": 0.95, "Si": 0.0, "Hf": 0.05, "Li": 0.0, "Nb": 0.0}, "lowest_empty_state_shares": {"O": 0.31, "Si": 0.0, "Hf": 0.02, "Li": 0.0, "Nb": 0.66}, "threshold_shift_V": -0.532, "largest_force_left_eV_per_angstrom": 0.101, "dopants": {"Li": {"effective_coordination_number": 3.5, "oxygen_bond_angstrom": 2.054, "share_of_its_oxygens_on_Si": 0.5, "share_of_its_oxygens_on_Hf": 0.5}, "Nb": {"effective_coordination_number": 4.6, "oxygen_bond_angstrom": 1.917, "share_of_its_oxygens_on_Si": 0.12, "share_of_its_oxygens_on_Hf": 0.76}}, "Si_O_Si_bridges": 45, "oxygens_on_one_Si": 6, "O_O_bonds": 0}, "structure_from_the_learned_potentials": {"cell_angstrom": [10.5, 10.5, 29.0], "elements": "O O O O Si O O Si O O O Si O O Si O O Si O O O O O O O O O O Si O Si O Si O O Si O Si O O O O Si O Si O O Si O O Si Si Si O O Si O O O O O Si Si O Si Si O Si Si Si O O O O O O O O O O Hf Hf Hf Hf Hf O Hf O O Hf Hf O O O O O O O O Hf O O O Hf Hf O Hf O O Hf Hf O Hf O O Hf O O O O O O Hf O O Hf Hf Hf O O Hf Hf Hf O Hf O O O O O O O O O Li Nb Nb Nb Nb O O O O O O O Nb O O O O O Li O Nb O O O", "tags": "010000101011000010001100101101100111011101101010101010001111111000110110212121212221211122121222221122121221111222212111122112112111222211111221111111111111111111111111", "positions_angstrom": [[1.927, 1.31, 7.596], [7.812, 10.43, 12.923], [3.949, 4.829, 5.825], [0.362, 1.265, 5.475], [1.901, 1.433, 5.963], [4.692, 8.739, 5.341], [6.301, 6.979, 11.794], [2.369, 4.428, 5.955], [8.311, 5.005, 11.554], [0.579, 6.617, 7.398], [9.873, 10.471, 11.561], [5.107, 8.058, 11.498], [9.398, 4.539, 7.176], [5.057, 4.369, 8.025], [8.849, 8.543, 6.02], [2.846, 0.21, 5.448], [7.891, 0.69, 15.828], [0.757, 1.27, 8.712], [10.086, 7.746, 5.299], [2.122, 8.178, 5.82], [8.716, 2.192, 11.406], [9.251, 8.799, 16.521], [7.41, 8.107, 5.388], [7.438, 3.297, 8.401], [5.196, 2.881, 10.058], [5.612, 6.641, 6.634], [4.934, 8.256, 9.863], [1.849, 6.919, 13.789], [5.364, 5.053, 6.594], [2.519, 9.514, 14.063], [3.899, 3.162, 11.331], [6.166, 9.104, 7.459], [8.04, 3.655, 6.924], [2.624, 3.857, 10.62], [0.37, 5.114, 9.522], [8.769, 8.486, 9.253], [9.86, 1.13, 7.908], [9.127, 3.626, 12.011], [3.958, 1.513, 11.425], [0.604, 2.594, 9.565], [2.357, 2.89, 5.401], [8.073, 9.825, 9.945], [6.306, 10.019, 13.516], [6.804, 4.389, 6.113], [1.006, 3.89, 10.388], [1.598, 4.3, 7.41], [1.48, 8.818, 11.762], [5.981, 8.136, 6.151], [6.676, 1.03, 11.105], [1.528, 5.65, 5.2], [5.262, 1.168, 10.466], [9.491, 1.085, 6.32], [6.115, 3.912, 9.118], [8.904, 10.156, 5.869], [3.611, 9.394, 7.647], [0.962, 7.053, 5.881], [0.223, 3.914, 11.785], [10.283, 8.445, 9.83], [8.056, 7.131, 9.85], [1.205, 0.082, 9.714], [6.321, 5.186, 10.021], [8.288, 0.491, 11.348], [2.37, 8.298, 13.015], [8.875, 8.168, 7.594], [4.966, 9.235, 8.538], [0.256, 5.11, 7.914], [3.728, 7.583, 12.268], [7.339, 6.107, 10.857], [3.306, 9.262, 6.047], [0.456, 9.586, 10.767], [5.022, 0.245, 9.205], [8.444, 2.309, 6.1], [2.559, 6.626, 23.738], [2.552, 0.806, 19.968], [2.555, 1.377, 23.741], [3.976, 3.182, 18.486], [6.057, 9.067, 23.797], [5.144, 0.703, 17.914], [4.304, 1.417, 21.787], [10.286, 10.303, 14.473], [9.558, 5.255, 22.266], [4.307, 2.67, 23.371], [0.808, 7.919, 23.368], [6.034, 1.512, 16.262], [7.806, 7.92, 23.368], [9.347, 7.787, 19.612], [9.767, 9.381, 18.438], [9.643, 0.235, 20.107], [7.806, 1.419, 21.786], [0.807, 2.669, 23.369], [0.718, 1.457, 19.426], [2.558, 9.067, 23.8], [9.425, 2.691, 19.45], [0.809, 4.141, 21.98], [0.803, 1.418, 21.785], [2.558, 3.818, 23.798], [9.556, 6.624, 23.739], [7.804, 6.669, 21.784], [7.06, 2.498, 17.79], [0.923, 6.794, 19.526], [6.055, 6.626, 23.738], [9.557, 3.815, 23.792], [6.136, 7.856, 20.052], [2.56, 0.005, 22.272], [5.966, 7.074, 16.267], [6.057, 1.377, 23.741], [6.057, 5.256, 22.268], [8.982, 3.66, 13.619], [1.08, 8.661, 18.997], [7.722, 6.671, 19.601], [4.419, 1.508, 19.642], [7.807, 9.392, 21.981], [6.057, 0.006, 22.271], [9.558, 9.064, 23.792], [6.058, 3.817, 23.795], [7.726, 1.48, 19.601], [4.305, 6.667, 21.782], [4.075, 8.622, 18.97], [1.178, 3.172, 18.275], [0.389, 0.457, 17.712], [5.936, 5.353, 20.145], [4.307, 4.14, 21.981], [4.307, 7.918, 23.368], [1.386, 8.204, 16.176], [1.836, 1.909, 15.778], [7.808, 2.67, 23.369], [6.074, 9.29, 18.612], [5.975, 4.063, 18.544], [4.307, 9.39, 21.982], [2.577, 5.697, 20.237], [1.485, 10.41, 15.58], [4.289, 6.679, 19.615], [9.559, 0.005, 22.269], [0.811, 9.392, 21.982], [2.558, 5.255, 22.268], [7.807, 4.142, 21.98], [6.008, 0.192, 20.2], [9.746, 5.34, 20.065], [7.884, 4.978, 18.357], [2.206, 4.756, 15.953], [2.677, 6.806, 18.134], [9.557, 1.373, 23.741], [0.806, 6.666, 21.784], [7.835, 10.335, 18.423], [3.58, 5.712, 13.105], [1.18, 6.401, 15.587], [8.248, 4.357, 15.176], [8.639, 9.743, 15.089], [3.307, 8.347, 17.133], [7.207, 7.653, 17.802], [5.594, 0.697, 14.355], [2.904, 10.149, 16.916], [5.425, 9.45, 12.267], [5.277, 8.924, 16.766], [3.978, 7.159, 15.726], [6.886, 8.825, 14.534], [9.81, 4.295, 18.364], [0.305, 5.829, 17.76], [10.045, 5.95, 15.113], [4.345, 3.96, 12.605], [6.805, 3.218, 15.213], [4.382, 2.772, 15.981], [5.083, 2.946, 14.055], [7.22, 5.918, 15.196], [2.701, 3.174, 16.791], [5.204, 5.847, 17.765], [9.346, 3.751, 16.582], [6.078, 2.726, 20.068]]}, "structure_after_r2SCAN": {"cell_angstrom": [10.5, 10.5, 29.0], "elements": "O O O O Si O O Si O O O Si O O Si O O Si O O O O O O O O O O Si O Si O Si O O Si O Si O O O O Si O Si O O Si O O Si Si Si O O Si O O O O O Si Si O Si Si O Si Si Si O O O O O O O O O O Hf Hf Hf Hf Hf O Hf O O Hf Hf O O O O O O O O Hf O O O Hf Hf O Hf O O Hf Hf O Hf O O Hf O O O O O O Hf O O Hf Hf Hf O O Hf Hf Hf O Hf O O O O O O O O O Li Nb Nb Nb Nb O O O O O O O Nb O O O O O Li O Nb O O O", "tags": "010000101011000010001100101101100111011101101010101010001111111000110110212121212221211122121222221122121221111222212111122112112111222211111221111111111111111111111111", "positions_angstrom": [[1.927, 1.31, 7.596], [7.934, 10.276, 12.708], [3.949, 4.829, 5.825], [0.362, 1.265, 5.475], [1.901, 1.433, 5.963], [4.692, 8.739, 5.341], [6.384, 6.924, 11.742], [2.369, 4.428, 5.955], [8.364, 4.911, 11.467], [0.579, 6.617, 7.398], [9.949, 10.453, 11.412], [5.159, 7.943, 11.38], [9.398, 4.539, 7.176], [5.057, 4.369, 8.025], [8.849, 8.543, 6.02], [2.846, 0.21, 5.448], [8.096, 0.467, 15.504], [0.757, 1.27, 8.712], [10.086, 7.746, 5.299], [2.122, 8.178, 5.82], [8.788, 2.126, 11.09], [9.421, 8.528, 16.142], [7.41, 8.107, 5.388], [7.438, 3.297, 8.401], [5.221, 2.869, 10.055], [5.612, 6.641, 6.634], [4.971, 8.146, 9.756], [1.889, 6.734, 13.568], [5.364, 5.053, 6.594], [2.697, 9.29, 13.933], [3.953, 3.186, 11.35], [6.166, 9.104, 7.459], [8.04, 3.655, 6.924], [2.676, 3.864, 10.629], [0.4, 5.108, 9.52], [8.822, 8.442, 9.227], [9.86, 1.13, 7.908], [9.156, 3.5, 11.841], [4.007, 1.535, 11.473], [0.672, 2.606, 9.538], [2.357, 2.89, 5.401], [8.106, 9.792, 9.85], [6.435, 9.852, 13.294], [6.804, 4.389, 6.113], [1.066, 3.891, 10.381], [1.598, 4.3, 7.41], [1.556, 8.738, 11.647], [5.981, 8.136, 6.151], [6.723, 1.006, 11.055], [1.528, 5.65, 5.2], [5.28, 1.152, 10.495], [9.491, 1.085, 6.32], [6.114, 3.898, 9.108], [8.904, 10.156, 5.869], [3.611, 9.394, 7.647], [0.962, 7.053, 5.881], [0.249, 3.847, 11.757], [10.344, 8.414, 9.752], [8.151, 7.076, 9.83], [1.276, 0.058, 9.646], [6.352, 5.187, 9.97], [8.357, 0.437, 11.175], [2.447, 8.124, 12.861], [8.875, 8.168, 7.594], [4.966, 9.235, 8.538], [0.256, 5.11, 7.914], [3.798, 7.447, 12.118], [7.409, 6.049, 10.813], [3.306, 9.262, 6.047], [0.543, 9.543, 10.684], [4.993, 0.212, 9.251], [8.444, 2.309, 6.1], [2.777, 6.345, 23.354], [2.771, 0.529, 19.588], [2.773, 1.096, 23.357], [4.197, 2.953, 18.161], [6.275, 8.785, 23.413], [5.337, 0.44, 17.57], [4.522, 1.135, 21.403], [10.49, 10.091, 14.162], [9.776, 4.974, 21.883], [4.525, 2.388, 22.987], [1.026, 7.637, 22.985], [6.255, 1.279, 15.979], [8.024, 7.638, 22.984], [9.545, 7.48, 19.218], [9.935, 9.074, 18.067], [9.861, -0.064, 19.723], [8.024, 1.138, 21.402], [1.025, 2.387, 22.986], [0.942, 1.146, 19.081], [2.776, 8.786, 23.416], [9.662, 2.396, 19.126], [1.027, 3.859, 21.597], [1.021, 1.136, 21.401], [2.776, 3.536, 23.414], [9.774, 6.342, 23.355], [8.022, 6.387, 21.4], [7.334, 2.18, 17.518], [1.128, 6.525, 19.156], [6.273, 6.344, 23.355], [9.775, 3.533, 23.408], [6.331, 7.578, 19.684], [2.778, -0.276, 21.888], [6.172, 6.833, 15.883], [6.275, 1.095, 23.357], [6.275, 4.974, 21.884], [8.901, 3.303, 13.419], [1.271, 8.393, 18.666], [7.904, 6.394, 19.209], [4.634, 1.27, 19.288], [8.025, 9.11, 21.597], [6.275, -0.276, 21.887], [9.776, 8.782, 23.408], [6.276, 3.536, 23.412], [7.937, 1.177, 19.25], [4.523, 6.385, 21.398], [4.266, 8.313, 18.569], [1.406, 2.875, 17.957], [0.57, 0.166, 17.325], [6.166, 5.072, 19.75], [4.525, 3.858, 21.598], [4.525, 7.636, 22.985], [1.527, 7.923, 15.916], [2.0, 1.713, 15.468], [8.026, 2.388, 22.986], [6.254, 9.011, 18.241], [6.211, 3.782, 18.165], [4.525, 9.108, 21.598], [2.788, 5.429, 19.841], [1.601, 10.235, 15.411], [4.501, 6.389, 19.214], [9.777, -0.276, 21.885], [1.029, 9.11, 21.598], [2.776, 4.973, 21.885], [8.025, 3.86, 21.596], [6.214, -0.08, 19.821], [9.938, 5.049, 19.69], [8.108, 4.723, 17.917], [2.414, 4.526, 15.543], [2.867, 6.521, 17.708], [9.776, 1.092, 23.358], [1.024, 6.385, 21.4], [8.032, 10.032, 18.065], [3.8, 5.732, 13.444], [1.272, 6.119, 15.365], [8.426, 4.175, 14.979], [8.835, 9.529, 14.73], [3.494, 8.072, 16.724], [7.395, 7.396, 17.43], [5.755, 0.55, 14.115], [3.081, 9.876, 16.654], [5.485, 9.369, 12.068], [5.438, 8.661, 16.391], [4.197, 6.86, 15.268], [7.025, 8.619, 14.239], [10.023, 3.966, 18.036], [0.518, 5.53, 17.394], [10.156, 5.614, 14.825], [4.464, 3.987, 12.594], [6.895, 3.149, 15.196], [4.53, 2.502, 15.697], [5.232, 2.884, 13.922], [7.458, 5.758, 14.795], [2.888, 2.972, 16.469], [5.427, 5.58, 17.378], [9.599, 3.414, 16.27], [6.297, 2.468, 19.713]]}, "run_times": ["melt and quench of 2 cells with the learned potential PET-MAD, 64 runs (168 atoms): 2,368 to 6,025 s each on 4 vCPUs (AMD EPYC, Intel Xeon).", "r²SCAN relaxation, 128 runs (168 atoms): 86 to 1,017 s each on 16 vCPUs (AMD EPYC, Intel Xeon).", "HSE06 single point, 4 runs (168 atoms): 381 to 480 s each on 16 vCPUs (AMD EPYC)."]}